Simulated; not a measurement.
{"formula": "Tl4GeSe4", "space_group": "C2/c", "property": "refractive index and optical absorption", "method": {"name": "r²SCAN+rVV10 by independent particles, moved to HSE06's gap, without excitons, local fields, phonons or spin–orbit coupling", "program": "dft", "known_error": "In our tests on 54 crystals with direct gaps over 1.2 eV, it missed the refractive index measured below the gap by 3% on average, while Abbe numbers were about a quarter too high, and absorption near the edge was often only half the measured."}, "notes": ["If p, d or f levels of Tl form a band edge, spin–orbit coupling mixes them, which can brighten a weak or forbidden transition, though not one that parity forbids, and can shrink the spread between polarisations.", "The onsets share the error of HSE06's gap. In our tests on 56 compounds of Tl, Pb or Bi, HSE06 without spin–orbit coupling missed the measured gap by 0.5 eV on average, and was usually too wide.", "Coordinates of k are in the reciprocal axes of the conventional cell.", "The remaining notes are on the crystal's structure and ground state.", "The gap in r²SCAN+rVV10 is typically 20 to 30% too narrow, by our tests.", "With spin–orbit coupling a gap in r²SCAN+rVV10 is usually too narrow, so it needn't be nearer the real one than the gap without."], "caution": "Some of these results are doubtful; see the notes after them.", "values": {"refractive_index_at_long_wavelengths": 3.13, "electronic_permittivity": 9.83, "refractive_index_at_589_nm": 4.07, "refractive_index_at_589_nm_by_polarisation": {"at 5° from a": 3.79, "along b": 4.14, "nearly perpendicular to the ab plane": 4.27}, "birefringence_at_long_wavelengths": 0.137, "birefringence_at_589_nm": 0.471, "abbe_number": null, "onset_of_direct_absorption_at_1_per_μm_eV": 1.93, "onset_above_band_gap_eV": 0.37, "onset_of_direct_absorption_at_10_per_μm_eV": 2.16, "direct_absorption_at_589_nm_per_μm": 6.4, "efficiency_of_an_ideal_solar_cell_0.5_μm_thick_by_direct_absorption_percent": 21.5}, "structure": {"cell": {"a": 11.704, "b": 7.328, "c": 24.921, "beta": 99.88}, "sites": [["Tl", "4a", 0, 0, 0], ["Tl", "4e", 0, 0.169, 0.25], ["Tl", "8f", 0.1089, 0.2193, 0.8205], ["Tl", "8f", 0.192, 0.4602, 0.5016], ["Tl", "8f", 0.1902, 0.1307, 0.6645], ["Ge", "8f", 0.0621, 0.3772, 0.1239], ["Se", "8f", 0.0145, 0.3459, 0.5753], ["Se", "8f", 0.1042, 0.1911, 0.3811], ["Se", "8f", 0.1537, 0.4575, 0.2128], ["Se", "8f", 0.1989, 0.2181, 0.0822]], "relaxed_in": "r²SCAN+rVV10", "starting_structure": "a calculated one from the Materials Project"}, "ground_state": {"method": "r²SCAN+rVV10", "program": "dft", "energy_above_hull_meV_per_atom": 0, "magnetic_order": "none"}, "notes_on_the_results": {"notes": ["Every transition is moved up by 0.32 eV, which makes the least direct gap 1.56 eV, as in HSE06. That is also its band gap.", "The transition across r²SCAN+rVV10's least direct gap, at the zone-boundary point k = (1, 0, 0), is weak: its Kane energy 2|p|²/m is 0.48 eV, as a mean over polarisations. The first transition at that point whose mean Kane energy is 1 eV or more lies 1.09 eV higher.", "Direct absorption that is under 1 per μm, but can still matter in a thick piece, begins at the least direct gap of 1.56 eV.", "Some polarisation reaches 1 per μm at 1.91 eV, and at 1.99 eV all of them do, a spread of 0.08 eV. The first polarisation lies at 39° from c and the last at 8° from c, 47° apart.", "Up to 9 eV, the mean ε₂, smoothed by 0.1 eV, has a peak of 14 at 3.5 eV.", "Light of 589 nm lies above the direct gap, so the index there is the real part of a complex one, which we haven't tested and which can change fast with the wavelength. The mean index rises by 0.3679 from 656 to 486 nm, for an Abbe number of 8.4, which doesn't count, since the crystal absorbs at or near those wavelengths.", "Sunlight (AM1.5G) offers 27.0 mA/cm² above the band gap of 1.56 eV, of which a film 500 nm thick on a mirror, with no reflection at its front, absorbs 18.7. With only the radiative loss of a perfect absorber with that gap, a film's efficiency would be 21.5%.", "Spin–orbit coupling, which is left out, narrows the least direct gap by 0.13 eV, and may move the onsets by as much.", "The remaining notes are on the crystal's structure and ground state.", "The ground state's band edges weren't searched for again with spin–orbit coupling, so its gap with that may be too wide."]}, "run_times": {"this_property": ["HSE06 single point with band energies (36 atoms, 9 k-points, bands at 5 k-points): 77 s on 32 vCPUs (Intel Xeon).", "r²SCAN+rVV10 single point with independent-particle optics (36 atoms, 16 k-points, 445 bands, k·p interpolation between the k-points): 53 s on 16 vCPUs (AMD EPYC).", "r²SCAN+rVV10 single point with independent-particle optics (36 atoms, 16 k-points, 1 k-point for the optics, 56 empty bands): 33 s on 16 vCPUs (AMD EPYC).", "Together these used 64 vCPU-minutes."]}}